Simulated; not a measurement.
{"formula": "Cs3Cr2O8H", "space_group": "C2/c", "property": "orbital make-up of the electronic states", "method": {"name": "r²SCAN, with Löwdin's projections of the states", "program": "our DFT code", "known_error": "In our tests on 61 crystals, our DFT code and VASP agreed within 0.05 eV on a centre and 1 point on a share nine times in ten, but another choice of orbitals often changes a share by 10 to 60% of itself, and typically moves a centre by 0.1 eV, or by 0.3 for an early metal's d and 0.7 for a metal's p."}, "notes": ["Our DFT code projects the states on free atoms' orbitals, made orthogonal by Löwdin's method, and our own script averages over energy, so counts and shares are approximate.", "A shell's centre is the mean energy of the middle 80% of its filled states, over all its element's atoms, and its marks are the means around their 10% and 90% points. Its count includes its share of the bonds, so a formally empty shell has one too.", "What a shell has below the lowest energy that is counted, as in the 2s bands of N, O and F, is left out, so its count can be short.", "Energies are from the valence-band top, and states are counted down to −12 eV, or −17 for Cs 5p. A shell may have gaps between its marks, so its centre is a mean and needn't be a level. Weight in a distant band can pull a mark far out, and the centre too.", "The shares of the highest filled and the lowest empty state are means over any states that are degenerate with them. Those within 0.3 eV can differ, since a flatter band nearby can outweigh that state.", "The rest of the states lies in shells that aren't named, such as most elements' outer s, or in no orbital, as between the atoms. Most metals' empty p shells aren't projected on, so their neighbours' counts and shares take in part of that weight.", "The empty d shell of Cs isn't projected on, so the other atoms' shares take in part of that weight.", "These states are calculated without spin–orbit coupling, which would split Cs 5p.", "The remaining notes are on the crystal's structure and ground state.", "In a chromate or an alkali metal's vanadate, the gap in r²SCAN can be too wide, as four were by 15 to 23% in our tests."], "values": {"filled_shells": {"Cs 5p": {"electrons_per_atom": 5.9, "centre_eV": -5.67, "lower_mark_eV": -6.0, "upper_mark_eV": -4.6}, "Cr 3d": {"electrons_per_atom": 3.9, "centre_eV": -3.08, "lower_mark_eV": -4.1, "upper_mark_eV": -2.7}, "O 2p": {"electrons_per_atom": 4.8, "centre_eV": -1.63, "lower_mark_eV": -3.8, "upper_mark_eV": -0.1}, "H 1s": {"electrons_per_atom": 0.3, "centre_eV": -5.72, "lower_mark_eV": -6.1, "upper_mark_eV": -4.0}}, "shares_within_0.3_eV_of_the_valence_band_top_percent": {"O 2p": 98, "the rest": 2}, "shares_within_0.3_eV_of_the_conduction_band_bottom_percent": {"Cr 3d": 54, "O 2p": 38, "H 1s": 1, "the rest": 7}, "shares_of_the_highest_filled_state_percent": {"O 2p": 98, "the rest": 2}, "shares_of_the_lowest_empty_state_percent": {"Cr 3d": 54, "O 2p": 35, "H 1s": 1, "the rest": 10}}, "structure": {"cell": {"a": 16.165, "b": 6.316, "c": 10.743, "beta": 102.3}, "sites": [["Cs", "4e", 0, 0.2383, 0.25], ["Cs", "8f", 0.1887, 0.2715, 0.6503], ["Cr", "8f", 0.1151, 0.222, 0.9643], ["O", "8f", 0.0097, 0.1649, 0.9482], ["O", "8f", 0.1273, 0.4441, 0.8947], ["O", "8f", 0.1564, 0.2358, 0.1159], ["O", "8f", 0.1577, 0.0287, 0.9004], ["H", "4a", 0, 0, 0]], "relaxed_in": "r²SCAN", "starting_structure": "a calculated one from the Open Quantum Materials Database"}, "ground_state": {"method": "r²SCAN", "program": "our DFT code", "energy_above_hull_meV_per_atom": 3, "magnetic_order": "none"}, "notes_on_the_results": {"notes": ["The highest energy at which Cs 5p holds most of the states is −5.18 eV, and the next band begins 1.70 eV above that."]}, "run_times": {"this_property": ["Our DFT code, r²SCAN single point with density of states (28 atoms, 75 k-points, 600-point k-mesh for the density of states): 2.2 min on 16 vCPUs (Intel Xeon)."]}}